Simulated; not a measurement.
{"formula": "Y5Pd2Bi", "space_group": "I4/mcm", "property": "orbital make-up of the electronic states", "method": {"name": "r²SCAN, with Löwdin's projections of the states", "program": "our DFT code", "known_error": "In our tests on 61 crystals, our DFT code and VASP agreed within 0.05 eV on a centre and 1 point on a share nine times in ten, but another choice of orbitals often changes a share by 10 to 60% of itself, and typically moves a centre by 0.1 eV, or by 0.3 for an early metal's d and 0.7 for a metal's p."}, "notes": ["Our DFT code projects the states on free atoms' orbitals, made orthogonal by Löwdin's method, and our own script averages over energy, so counts and shares are approximate.", "A shell's centre is the mean energy of the middle 80% of its filled states, over all its element's atoms, and its marks are the means around their 10% and 90% points. Its count includes its share of the bonds, so a formally empty shell has one too.", "Energies are from the Fermi level, and states are counted down to −12 eV, or −17 for Y 4d, Bi 6s and Bi 6p. A shell may have gaps between its marks, so its centre is a mean and needn't be a level. Weight in a distant band can pull a mark far out, and the centre too.", "Densities of states are of both spins, and are converged to about 5%, except beside narrow peaks and in dips. Those at the Fermi level are averaged over about 0.1 eV, so beside a steep edge they take in its tail.", "The rest of the states lies in shells that aren't named, such as most elements' outer s, or in no orbital, as between the atoms. Most metals' empty p shells aren't projected on, so their neighbours' counts and shares take in part of that weight.", "The d shell of Y is wide enough to take in part of the neighbours' states, so its weight in the filled states and at the Fermi level can be too high.", "These states are calculated without spin–orbit coupling, which would split Bi 6p."], "structure": {"cell": {"a": 7.844, "c": 13.674}, "sites": [["Y", "4c", 0, 0, 0], ["Y", "16l", 0.1543, 0.6543, 0.1402], ["Pd", "8h", 0.3629, 0.8629, 0], ["Bi", "4a", 0, 0, 0.25]], "relaxed_in": "r²SCAN", "starting_structure": "a calculated one from the Materials Project"}, "values": {"filled_shells": {"Y 4d": {"electrons_per_atom": 2.0, "centre_eV": -1.8, "lower_mark_eV": -4.1, "upper_mark_eV": -0.2}, "Pd 4d": {"electrons_per_atom": 9.2, "centre_eV": -3.56, "lower_mark_eV": -4.1, "upper_mark_eV": -2.8}, "Bi 6s": {"electrons_per_atom": 1.6, "centre_eV": -11.44, "lower_mark_eV": -11.5, "upper_mark_eV": -10.3}, "Bi 6p": {"electrons_per_atom": 3.8, "centre_eV": -3.09, "lower_mark_eV": -4.3, "upper_mark_eV": -1.6}}, "states_at_the_fermi_level_per_eV_per_atom": 0.71, "mean_states_per_eV_per_atom_in_ranges_from_the_fermi_level": {"−1.5 to 0 eV": 0.65, "−0.3 to 0 eV": 0.79, "0 to 0.3 eV": 0.87, "0 to 1.5 eV": 1.12}, "shares_at_the_fermi_level_percent": {"Y 4d": 78, "Pd 4d": 4, "Bi 6p": 2, "the rest": 16}, "states_at_the_fermi_level_per_eV_per_atom_of_its_element": {"Y 4d": 0.88, "Pd 4d": 0.11, "Bi 6s": 0.018, "Bi 6p": 0.11}}, "ground_state": {"method": "r²SCAN", "program": "our DFT code", "energy_above_hull_meV_per_atom": 4, "magnetic_order": "none"}, "notes_on_the_results": {"notes": ["Within 1.5 eV of the Fermi level the density of states, per eV and atom and averaged over about 0.1 eV, is highest (1.34) at +1.20 eV. Within 1.5 eV of the Fermi level it is lowest (0.16) at the lower end of that range."]}, "run_times": {"this_property": ["Our DFT code, r²SCAN single point with density of states (16 atoms, 5×5×5 k-mesh, 10×10×10 k-mesh for the density of states): 38 s on 16 vCPUs (AMD EPYC)."]}}